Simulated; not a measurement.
{"property": "adsorption energy", "adsorbate": "Co(CO)3(NO)", "adsorbate_name": "tricarbonyl(nitrosyl)cobalt", "adsorbate_formula": "C3CoNO4", "surface": "bare Ru(0001)", "series": ["Adsorption of compounds of Co on bare Ru(0001), changing the ligands", "Adsorption of Co(CO)3(NO) on the close-packed faces of bare metals, changing the metal", "Adsorption of Co(CO)3(NO) on the metals, nitrides and oxides that meet in selective deposition, changing the surface", "Adsorption of Co(CO)3(NO) on Ru(0001), changing how the surface is ended"], "definition": "The energy of the slab with one adsorbate, less those of the relaxed clean slab and the free adsorbate, so that a negative one means binding. It has no zero-point, thermal or spin–orbit term.", "method": "Plane-wave PAW DFT, with a dipole correction and Gaussian smearing of 0.2 eV, extrapolated to none. r²SCAN+rVV10 relaxed the slabs at a cutoff of 570 eV with a shifted 2×2 mesh, and their energies are single points with a shifted 3×3 mesh. rev-vdW-DF2 and vdW-DF2 each relaxed the lowest structure and its references again, with no search of its own (so a looser form may be lower in it) and with the slab scaled to its own lattice, at 510 eV (570 for vdW-DF2). The free adsorbate is in a box, at Γ with 0.01 eV of smearing, relaxed from a conformer that the learned potential OrbMol chose. The DFT code's cutoffs are the middle of a smooth edge, and its single points have its search for lower electronic states. The slab's runs have no spin, and that with the adsorbate was tested for a magnetic state.", "slab": "The slab was cut from the bulk crystal, with 4 atomic layers. The lowest 2 are held at the bulk's places. Its cell has 64 Ru, and one adsorbate on one side, which is 0.99 per nm².", "search": "The learned potential PET-MAD with D3 and another learned potential proposed poses from 240 starts and 48 further moves. DFT took a few steps in 10 trials, and went on to relax 4. The search was for the whole molecule, and didn't look for its reactions, whose products may lie much lower. Starts were put in contact, so a barrier may lie between the gas and a structure here.", "known_errors": "Against 16 measured energies of NH₃ and small organic molecules on Cu, Ag, Au and Pt, r²SCAN+rVV10 failed our check. It missed them by 0.22 eV on average (31% of their mean), always binding too strongly, and changes between like cases by 0.22 eV (42%). The other methods' errors in the energies were 11% in rev-vdW-DF2, 34% in vdW-DF2 and 55% in RPBE (4 cases). None of those adsorbates had Co. Against the RPA on its own structures, on Cu, Ru, Mo and TiN, r²SCAN+rVV10 bound molecules more strongly by 0.42 eV on average (44%, in 38 cases), and atoms and radicals by 0.45 eV (12%, in 17). rev-vdW-DF2 did so by 21% and 13%. In 70 random cases, two searches that were at least as thorough as this one differed by over 0.05 eV in five (by up to 1.2 eV, or about 50%), and in a sixth only one of them found a minimum with the molecule whole. So a lower structure is missed in a few per cent or more. In 25 cases, 1.3 to 2 times the area moved the energy by 0.02 eV on average (1%), and 0.19 at most. On ten metallic faces two more held layers moved CO's and O's energies by 0.06 eV on average (2%), and by 0.13 at most.", "doubts": ["Some of these results are doubtful; see the notes after them."], "adsorption_energy_eV": {"r²SCAN+rVV10": -4.17, "rev-vdW-DF2": -3.63, "vdW-DF2": -1.88}, "agreement": "The 3 functionals agree on the sign. They span 2.29 eV, or 55% of r²SCAN+rVV10's value.", "in_r²SCAN+rVV10": {"geometry": {"about": "A bond here is a distance within 0.4 Å of the sum of two covalent radii, or 0.3 Å with H.", "binding": "Its Co is bonded to 2 Ru of the surface; 1 of its C is bonded to 2 Ru of the surface; its N is bonded to 2 Ru of the surface; 1 of its C is bonded to 3 Ru of the surface; 3 of its O are each bonded to 1 Ru of the surface.", "bonds_to_the_surface": {"adsorbate Co (which had bonds to 3 C and 1 N) to surface Ru": {"ang": [2.47, 2.58], "bond_index_ICOBI": [0.23, 0.2]}, "adsorbate C (which had bonds to 1 Co and 1 O) to surface Ru": {"ang": [2.04, 2.1, 2.3, 2.43, 2.47], "bond_index_ICOBI": [0.62, 0.52, 0.21, 0.15, 0.2]}, "adsorbate N (which had bonds to 1 Co and 1 O) to surface Ru": {"ang": [2.03, 2.03], "bond_index_ICOBI": [0.53, 0.55]}, "adsorbate O (which had bonds to 1 N) to surface Ru": {"ang": [2.1], "bond_index_ICOBI": [0.37]}, "adsorbate O (which had bonds to 1 C) to surface Ru": {"ang": [2.24, 2.3], "bond_index_ICOBI": [0.23, 0.2]}}, "height_of_its_lowest_N_over_the_outermost_Ru_ang": 1.51, "its_most_changed_bonds_free_and_adsorbed_ang": {"Co–N": [[1.637, 1.957]], "N–O": [[1.151, 1.319]], "Co–C": [[1.782, 1.868], [1.782, 1.839], [1.782, 1.75]]}, "largest_move_in_the_slab_but_for_H_ang": {"Ru": 0.11}, "shortest_distance_to_its_periodic_images_ang": 5.85}, "parts_of_the_energy_eV": {"straining_the_slab": 0.33, "straining_the_adsorbate": 3.48, "between_its_periodic_images_without_the_slab": 0.0, "joining_the_two_in_those_shapes": -7.98}, "rVV10's_term_within_the_whole_eV": -0.82, "bader_charges_e": {"net_on_the_adsorbate's_atoms": -1.6, "at_its_closest_bonds_before_and_after": {"adsorbate Co (which had bonds to 3 C and 1 N)": [0.78, 0.68], "adsorbate N (which had bonds to 1 Co and 1 O)": [0.13, -0.4], "adsorbate O (which had bonds to 1 N)": [-0.41, -0.56], "adsorbate O (which had bonds to 1 C)": [-1.18, -1.15]}}, "dipole_of_the_free_adsorbate_debye": 0.54, "work_function_clean_and_covered_eV": [5.15, 5.51], "d_band_centre_of_the_clean_site_from_the_fermi_level_eV": {"Ru": -1.59}, "other_relaxed_structures": [{"binding": "Its Co is bonded to 2 Ru of the surface; 1 of its C is bonded to 1 Ru of the surface; 1 of its C is bonded to 3 Ru of the surface; its N is bonded to 2 Ru of the surface; 2 of its O are each bonded to 1 Ru of the surface.", "closest_bonds": ["adsorbate Co (which had bonds to 3 C and 1 N) to surface Ru, 2.46 Å", "adsorbate C (which had bonds to 1 Co and 1 O) to surface Ru, 2.03 Å"], "energy_from_the_same_zero_eV": -4.09}, {"binding": "2 of its C are each bonded to 1 Ru of the surface; its N is bonded to 1 Ru of the surface; its Co is bonded to 2 Ru of the surface.", "closest_bonds": ["adsorbate C (which had bonds to 1 Co and 1 O) to surface Ru, 1.96 Å", "adsorbate C (which had bonds to 1 Co and 1 O) to surface Ru, 1.97 Å"], "energy_from_the_same_zero_eV": -3.84}, {"binding": "It is split into C2CoNO3 (bonded to the surface's Ru) and CO (bonded to the surface's Ru). Within the adsorbate 1 Co–C bond opened.", "energy_from_the_same_zero_eV": -3.95}], "structure": {"about": "In Å, from the slab's nearest atom, with z along the outward normal.", "cell_ang": [[10.788, 0.0, 0.0], [-5.394, 9.343, 0.0], [0.0, 0.0, 27.0]], "adsorbate": ["Co 0.27 -1.31 2.08", "C 0.62 -3.11 1.77", "O 0.45 -4.22 2.24", "C 0.19 -1.27 3.83", "O 0.12 -1.25 4.96", "C -1.50 -0.96 1.71", "O -2.44 -0.36 2.21", "N 1.32 0.25 1.52", "O 1.27 1.49 1.97"], "nearest_atoms_of_the_slab": ["Ru 0.00 0.00 0.00", "Ru 2.72 -0.05 0.08", "Ru 1.41 -2.39 0.04", "Ru 1.38 2.39 0.08", "Ru -1.34 -2.32 0.11", "Ru -2.71 0.03 0.02", "Ru 0.02 -4.70 0.03", "Ru 2.75 -4.68 -0.02", "Ru -4.04 -2.36 0.00", "Ru -1.34 2.38 -0.02", "Ru 4.09 2.34 -0.01", "Ru 1.38 0.80 -2.08", "Ru 1.37 -7.01 -0.01", "Ru -5.42 0.01 -0.01", "Ru -2.70 -4.66 0.00"]}}, "as_the_other_functionals_relaxed_it": {"rev-vdW-DF2": {"lattice_longer_by_percent": 0.5, "binding": "Its Co is bonded to 1 Ru of the surface; 1 of its C is bonded to 2 Ru of the surface; its N is bonded to 2 Ru of the surface; 1 of its C is bonded to 3 Ru of the surface; 3 of its O are each bonded to 1 Ru of the surface.", "bond_from_its_Co_to_Ru_ang": 2.48}, "vdW-DF2": {"lattice_longer_by_percent": 3.6, "binding": "Its Co is bonded to 1 Ru of the surface; 1 of its C is bonded to 1 Ru of the surface; 1 of its C is bonded to 2 Ru of the surface; its N is bonded to 2 Ru of the surface; 2 of its O are each bonded to 1 Ru of the surface.", "bond_from_its_Co_to_Ru_ang": 2.58}}, "orbital_levels_from_the_vacuum_eV": {"about": "An empty level within 1.2 eV of the vacuum is left out.", "r²SCAN+rVV10": {"free_adsorbate": {"highest_filled": -6.6, "lowest_empty": -3.25}}}, "notes_on_the_results": {"doubts": ["It counts as whole, but has 1 Co–N bond stretched by over 18%, and so has gone part of the way to a reaction."]}, "runs_below": "They are those on the slab with its adsorbate, and any that ran out of memory. The references' had like inputs, and are left out with their warnings. The first steps were stopped after six on purpose, which the DFT code can call a failure.", "run_times": ["relaxations with a learned potential, and not DFT (73 atoms): 51 s on one shared H100.", "search for poses with the learned potential PET-MAD-S 1.6.0 and D3 (73 atoms): 518 s on 16 vCPUs (Intel Xeon).", "r²SCAN+rVV10 first steps from several poses in the DFT code, 3 runs (73 atoms): 332 to 962 s each on 8 vCPUs (AMD EPYC, Intel Xeon).", "r²SCAN+rVV10 relaxation, 3 runs (73 atoms): 112 to 191 s each on 8 vCPUs (AMD EPYC, Intel Xeon).", "r²SCAN+rVV10 single point (73 atoms): 932 s on 16 vCPUs (AMD EPYC).", "r²SCAN+rVV10 single point, 3 runs (73 atoms): 351 to 587 s each on 8 vCPUs (AMD EPYC).", "rev-vdW-DF2 relaxation (73 atoms): 127 s on 8 vCPUs (AMD EPYC).", "rev-vdW-DF2 single point (73 atoms): 89 s on 8 vCPUs (AMD EPYC).", "vdW-DF2 relaxation (73 atoms): 1,188 s on 8 vCPUs (Intel Xeon).", "vdW-DF2 single point (73 atoms): 90 s on 8 vCPUs (AMD EPYC)."]}